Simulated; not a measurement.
{"formula": "Y3Rh2PtZn3", "space_group": "P-62m", "property": "electric field gradients and quadrupole couplings", "method": {"name": "r²SCAN", "program": "dft", "known_error": "These runs use's own PAW data, which differ from the ground state's."}, "notes": ["The gradients are for atoms at rest. Vzz is the tensor's principal value of largest size. A coupling is the size of eQVzz/h, for the isotope's tabulated quadrupole moment Q (Stone, IAEA, INDC(NDS)-0833, 2021).", "Spin–orbit coupling is left out, which can move the gradients at and beside Pt. In our tests it moved some heavy elements' by next to nothing, and Bi's in Bi₂Se₃ by over half.", "We haven't compared a gradient at Pt with measurement, so the known error doesn't cover it."], "caution": "Some of these results are doubtful; see the notes after them.", "values": {"sites": {"Y": {"Vzz_1e21_V_per_m2": -1.88, "asymmetry": 0.1}, "Rh": {"Vzz_1e21_V_per_m2": 9.43, "asymmetry": 0.0}, "Pt": {"Vzz_1e21_V_per_m2": 3.18, "asymmetry": 0.0, "Vzz_axis": "along c"}, "Zn": {"Vzz_1e21_V_per_m2": -1.44, "asymmetry": 0.92, "isotope": "67Zn", "quadrupole_coupling_size_MHz": 4.26, "highest_NQR_line_MHz": 1.14}}}, "structure": {"cell": {"a": 7.125, "c": 3.887}, "sites": [["Y", "3f", 0.4093, 0, 0], ["Rh", "2d", "1/3", "2/3", 0.5], ["Pt", "1a", 0, 0, 0], ["Zn", "3g", 0.7497, 0, 0.5]], "relaxed_in": "r²SCAN", "starting_structure": "a calculated one from the Open Quantum Materials Database"}, "ground_state": {"method": "r²SCAN", "program": "dft", "energy_above_hull_meV_per_atom": 25, "magnetic_order": "none"}, "notes_on_the_results": {"notes": ["By Löwdin's projections in the DFT code, Pt's d orbitals hold 9.26 electrons, and dxy + dx²−y² − (dxz + dyz)/2 − dz² is −0.04, with z along the axis of Vzz. These counts move charge from anions to cations, so they compare only between sites with like neighbours, and to about 0.03 electron. A positive imbalance makes Vzz more positive, but uneven p orbitals, which aren't counted, often outweigh it.", "The gradient at Pt is what is left of large parts that cancel.", "At Y, Rh and Zn, a coarser mesh of k-points may change the gradient by up to a quarter, or by 0.04 × 10²¹ V/m² where it is small.", "Where the asymmetry is near 1, Vzz's sign and axis say little."]}, "run_times": {"this_property": ["r²SCAN single point with electric field gradients (9 atoms, 3,024 k-points): 2.1 min on 4 vCPUs (Intel Xeon).", "r²SCAN single point with electric field gradients on a coarser k-mesh as a check (9 atoms, 1,296 k-points): 69 s on 4 vCPUs (Intel Xeon).", "r²SCAN single point (9 atoms, 637 k-points): 27 s on 4 vCPUs (AMD EPYC).", "Together these used 15 vCPU-minutes."]}}